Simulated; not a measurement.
{"formula": "Sc5Pd2Pt", "space_group": "I4/mcm", "property": "orbital make-up of the electronic states", "method": {"name": "r²SCAN, with Löwdin's projections of the states", "program": "our DFT code", "known_error": "In our tests on 61 crystals, our DFT code and VASP agreed within 0.05 eV on a centre and 1 point on a share nine times in ten, but another choice of orbitals often changes a share by 10 to 60% of itself, and typically moves a centre by 0.1 eV, or by 0.3 for an early metal's d and 0.7 for a metal's p."}, "notes": ["Our DFT code projects the states on free atoms' orbitals, made orthogonal by Löwdin's method, and our own script averages over energy, so counts and shares are approximate.", "A shell's centre is the mean energy of the middle 80% of its filled states, over all its element's atoms, and its marks are the means around their 10% and 90% points. Its count includes its share of the bonds, so a formally empty shell has one too.", "Energies are from the Fermi level, and states are counted down to −12 eV, or −17 for Sc 3d. A shell may have gaps between its marks, so its centre is a mean and needn't be a level. Weight in a distant band can pull a mark far out, and the centre too.", "Densities of states are of both spins, and are converged to about 5%, except beside narrow peaks and in dips. Those at the Fermi level are averaged over about 0.1 eV, so beside a steep edge they take in its tail.", "The rest of the states lies in shells that aren't named, such as most elements' outer s, or in no orbital, as between the atoms. Most metals' empty p shells aren't projected on, so their neighbours' counts and shares take in part of that weight.", "The d shell of Sc is wide enough to take in part of the neighbours' states, so its weight in the filled states and at the Fermi level can be too high.", "These states are calculated without spin–orbit coupling, which would split Pt 5d."], "caution": "The crystal's structure or ground state is in some doubt; see the notes after the results.", "structure": {"cell": {"a": 6.79, "c": 13.881}, "sites": [["Sc", "4c", 0, 0, 0], ["Sc", "16l", 0.1703, 0.6703, 0.1517], ["Pd", "8h", 0.3634, 0.8634, 0], ["Pt", "4a", 0, 0, 0.25]], "relaxed_in": "r²SCAN", "starting_structure": "a calculated one from the Alexandria database"}, "values": {"filled_shells": {"Sc 3d": {"electrons_per_atom": 1.8, "centre_eV": -1.87, "lower_mark_eV": -4.3, "upper_mark_eV": -0.2}, "Pd 4d": {"electrons_per_atom": 9.3, "centre_eV": -3.91, "lower_mark_eV": -4.8, "upper_mark_eV": -2.9}, "Pt 5d": {"electrons_per_atom": 9.0, "centre_eV": -3.79, "lower_mark_eV": -4.2, "upper_mark_eV": -3.2}}, "states_at_the_fermi_level_per_eV_per_atom": 1.03, "mean_states_per_eV_per_atom_in_ranges_from_the_fermi_level": {"−1.5 to 0 eV": 0.61, "−0.3 to 0 eV": 0.91, "0 to 0.3 eV": 1.17, "0 to 1.5 eV": 1.25}, "shares_at_the_fermi_level_percent": {"Sc 3d": 74, "Pd 4d": 3, "Pt 5d": 2, "the rest": 21}, "states_at_the_fermi_level_per_eV_per_atom_of_its_element": {"Sc 3d": 1.21, "Pd 4d": 0.12, "Pt 5d": 0.17}}, "ground_state": {"method": "r²SCAN", "program": "our DFT code", "energy_above_hull_meV_per_atom": 65, "magnetic_order": "ferromagnetic", "kind_of_order_is_decided_in_this_method": false}, "notes_on_the_results": {"notes": ["Within 1.5 eV of the Fermi level the density of states, per eV and atom and averaged over about 0.1 eV, is highest (1.51) at +1.20 eV. Within 1.5 eV of the Fermi level it is lowest (0.34) at the lower end of that range.", "The remaining notes are on the crystal's structure and ground state.", "DFT often gives a metal weak moments that the real one lacks, so this one's may not be real."]}, "run_times": {"this_property": ["Our DFT code, r²SCAN single point with density of states, 3 runs (16 atoms, 11×11×11 k-mesh for the density of states, spin-polarised): from 74 s (6×6×6 k-mesh) to 3.8 min (9×9×9 k-mesh) on 16 vCPUs, summing to 6.9 min."]}}